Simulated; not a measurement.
{"formula": "MoFeGe", "space_group": "F-43m", "property": "lattice thermal conductivity", "of": {"temperature_K": 600}, "method": {"name": "the phonons' Boltzmann equation with three-phonon, four-phonon and isotope scattering but none by electrons, and wave-like tunnelling between branches, on forces from r²SCAN", "program": "The DFT code, phono3py 4.13 and FourPhonon 1.3, with our own scripts for the force constants", "known_error": "In our test of r²SCAN near 300 K on 44 crystals that are bonded in three dimensions, it lay typically 13% above single crystals' measured values and 50% above polycrystals', and one in ten was off by a factor of 2. None of those was a metal or a magnet, or held hydrogen."}, "notes": ["The conductivity is a mean over directions, for the perfect lattice as it is at 0 K, whether or not that survives to this temperature.", "The force constants were fitted to the forces in 78 randomly displaced supercells, without the long-range forces of Born charges, for which the crystal's gap in r²SCAN is too narrow.", "The strongest bonds set the cubic forces' share, which says little of a loosely held atom.", "The carriers' medians are weighted by the heat that each mode carries, and that of the free path needn't be the product of the other two. These medians follow whichever modes still carry the heat, so more scattering can raise them.", "Branches are counted from the lowest at each wavevector.", "The phonons' mesh has 4,913 wavevectors, and a listed mode's share of the heat is that of all its equivalent wavevectors together. The modes nearest Γ also stand for the longer waves that the mesh misses, so their shares, and those of the lowest frequencies, depend on the mesh.", "Tunnelling between branches is in the conductivity, and is left out of the shares of the heat and of the medians.", "The grains' walls are taken to scatter every phonon.", "The crystal is taken as perfectly ordered, and any mixing of its elements on one kind of site, as in a solid solution, would usually lower the conductivity, and greatly if their masses differ widely.", "As calculated, the crystal has no gap, or one of under 0.1 eV. Heat that electrons carry, which is most of a good metal's, is left out, and so is their scattering of phonons.", "The heat capacity and the diffusivity too are the vibrations' alone.", "Wavevectors q are in the reciprocal axes of the conventional cell.", "The remaining notes are on the crystal's structure and ground state.", "r²SCAN puts the magnetic metals Cr, Fe and Co too low in energy beside many of their compounds, so one that has been made can seem unstable, most of all where that element is among its competing phases.", "In an intermetallic compound, boride, carbide or silicide of a transition metal, the gap in r²SCAN can be too wide as well as too narrow."], "values": {"conductivity_W_per_m_K": 17, "isotopically_pure_conductivity_W_per_m_K": 18, "conductivity_in_100_nm_grains_W_per_m_K": 12, "frequency_below_which_heat_is_carried_in_100_nm_grains_cm-1": {"50%": 152, "90%": 233}, "percent_of_heat_by_the_lowest_three_branches_in_100_nm_grains": 74, "lattice_thermal_diffusivity_mm2_per_s": 6.1, "isochoric_heat_capacity_MJ_per_m3_K": 2.78, "heat_carriers": {"median_free_path_nm": 24, "median_speed_km_per_s": 3.4, "median_lifetime_ps": 5.8, "percent_of_heat_capacity_that_carries_half_the_heat": 4.1}, "frequency_below_which_heat_is_carried_cm-1": {"50%": 130, "90%": 224}, "percent_of_heat_by_frequency_cm-1": {"0 to 50": 18, "50 to 100": 18, "100 to 150": 23, "150 to 200": 21, "200 to 250": 15, "250 to 300": 3, "over 300": 3}, "percent_of_heat_by_branch": {"1": 20, "2": 25, "3": 35, "4": 10, "5": 5, "6": 3, "7 to 9": 3}, "modes_that_carry_the_most_heat": [{"branch": 3, "at": "q = (1/17, 1/17, 1/17)", "equivalent_wavevectors": 8, "frequency_cm-1": 40, "speed_km_per_s": 6.5, "lifetime_ps": 59, "percent_of_heat": 4.2}, {"branch": 3, "at": "q = (3/17, 1/17, 1/17)", "equivalent_wavevectors": 24, "frequency_cm-1": 77, "speed_km_per_s": 6.3, "lifetime_ps": 16, "percent_of_heat": 2.1}, {"branch": 2, "at": "q = (1/17, 1/17, 1/17)", "equivalent_wavevectors": 8, "frequency_cm-1": 22, "speed_km_per_s": 3.6, "lifetime_ps": 87, "percent_of_heat": 1.9}, {"branch": 1, "at": "q = (1/17, 1/17, 1/17)", "equivalent_wavevectors": 8, "frequency_cm-1": 22, "speed_km_per_s": 3.6, "lifetime_ps": 87, "percent_of_heat": 1.9}, {"branch": 1, "at": "q = (2/17, 0, 0)", "equivalent_wavevectors": 6, "frequency_cm-1": 24, "speed_km_per_s": 3.4, "lifetime_ps": 130, "percent_of_heat": 1.8}, {"branch": 2, "at": "q = (2/17, 0, 0)", "equivalent_wavevectors": 6, "frequency_cm-1": 24, "speed_km_per_s": 3.4, "lifetime_ps": 130, "percent_of_heat": 1.8}, {"branch": 3, "at": "q = (2/17, 2/17, 0)", "equivalent_wavevectors": 12, "frequency_cm-1": 65, "speed_km_per_s": 6.3, "lifetime_ps": 19, "percent_of_heat": 1.5}, {"branch": 3, "at": "q = (2/17, 0, 0)", "equivalent_wavevectors": 6, "frequency_cm-1": 48, "speed_km_per_s": 6.7, "lifetime_ps": 27, "percent_of_heat": 1.4}], "heat_capacity_weighted_anharmonic_linewidth_percent_of_frequency": 0.98, "cubic_forces_at_classical_thermal_displacements_percent_of_harmonic": 15, "four_phonon_percent_of_heat_carrying_phonons_scattering": 6, "tunnelling_percent_of_conductivity": 1}, "structure": {"cell": {"a": 5.581}, "sites": [["Mo", "4a", 0, 0, 0], ["Fe", "4c", 0.25, 0.25, 0.25], ["Ge", "4b", 0.5, 0.5, 0.5]], "relaxed_in": "r²SCAN", "starting_structure": "a calculated one from the Alexandria database"}, "ground_state": {"method": "r²SCAN", "program": "dft", "energy_above_hull_meV_per_atom": 70, "magnetic_order": "none"}, "notes_on_the_results": {"notes": ["The conductivity would be 8% higher without four-phonon scattering, and 4% lower in the relaxation-time approximation.", "Our own correction for the longest sound waves, which phono3py's mesh samples poorly, gives 6% of the conductivity.", "By the fitted force constants, the lowest optical mode at Γ is 224 cm⁻¹, with 50% of its kinetic energy on Ge and 49% on Mo; and the lowest mode of the waves that double the cell, at X, is 143 cm⁻¹, moving the atoms mostly across the wavevector, with 54% of its kinetic energy on Ge, 35% on Mo and 11% on Fe. A mode can be low because its atoms are heavy, so these shares needn't show which atom is held most loosely.", "A separate calculation of its harmonic spectrum, by frozen waves, found no imaginary mode at its own wavevectors."]}, "run_times": {"this_property": ["Drawing of randomly displaced supercells: 1 s on 4 vCPUs (AMD EPYC).", "r²SCAN single point, 78 runs: from 12 s (21 atoms, 63 k-points) to 52 s (30 atoms, 100 k-points) on 16 vCPUs, summing to 26 min.", "r²SCAN single point, 4 runs (18 atoms, 4×4×4 k-mesh): 29 to 34 s each on 4 vCPUs (AMD EPYC), summing to 2.1 min.", "phono3py and FourPhonon, phonon Boltzmann transport with three-phonon scattering and randomly sampled four-phonon processes, after a fit of force constants to given forces (3 atoms, 4,913 three-phonon q-points): 94 s on 16 vCPUs (AMD EPYC).", "Together these used 7.6 vCPU-hours."]}}